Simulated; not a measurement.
{"formula": "CuGa4", "space_group": "Cmmm", "property": "relaxed structure and formation energy", "method": {"name": "r²SCAN", "program": "dft", "known_error": "On alloys and other crystals with few anions or none in our tests, it missed measured formation enthalpies by 0.05 eV per atom and volumes by 1.5% on average. Its competing phases and elements may have used any of our builds. Put on one zero, their energies agreed within 0.13 meV per atom in nine of ten, but about one magnetic run in fifty ended in another state."}, "notes": ["The hull is built from a list of measured and predicted phases of these elements, in the same method. Most of those were relaxed by a learned potential and then loosely by DFT, which in a few left the potential's cell as it was.", "In our tests the cohesive energies of 22 transition metals missed by 0.4 eV per atom on average, and a compound carries its elements' errors in proportion.", "The states at the Fermi level are averaged over about 0.1 eV.", "The formation energy is relative to fcc Cu and α-Ga."], "structure": {"cell": {"a": 5.78, "b": 10.824, "c": 2.726}, "sites": [["Cu", "2a", 0, 0, 0], ["Ga", "8q", 0.2224, 0.3688, 0.5]], "relaxed_in": "r²SCAN", "before_relaxation": {"source": "a calculated one from the Alexandria database", "space_group": "C2/c", "cell": {"a": 7.805, "b": 11.342, "c": 5.169, "beta": 130.85}, "sites": [["Cu", "4e", 0, 0.0001, 0.25], ["Ga", "8f", 0.1555, 0.408, 0.6591], ["Ga", "8f", 0.1953, 0.1719, 0.6939]]}}, "values": {"formation_energy_eV_per_atom": 0.005, "energy_above_hull_meV_per_atom": 65, "cohesive_energy_eV_per_atom": 3.05, "band_gap_eV": 0.0, "states_at_fermi_level_per_eV_per_atom": 0.33, "unenhanced_sommerfeld_coefficient_mJ_per_K2_per_mol_of_atoms": 0.77, "density_g_per_cm3": 6.67, "volume_Å3_per_atom": 17.05, "magnetic_order": "none", "dimensions_of_bonding": 3, "is_polar": false, "nearest_neighbours_Å": {"Cu–Ga": 2.54}, "neighbours": {"Cu": "8 Ga at 2.54 Å and 2 Cu at 2.73 Å", "Ga": "2 Cu at 2.54 Å and 5 Ga at 2.57 to 2.84 Å"}, "lowest_mixture_of_other_formulas": [{"formula": "CuGa2", "space_group": "Fm-3m", "share_of_atoms": 0.6, "formation_energy_eV_per_atom": -0.099, "structure_is_by_analogy": true}, {"formula": "Ga", "share_of_atoms": 0.4}], "energy_above_that_mixture_meV_per_atom": 65}, "notes_on_the_results": {"notes": ["DFT reaches this structure both by itself and after a learned potential has taken the relaxation's first steps. No distortion of lower symmetry was looked for, except any that an order of spins or orbitals brings, so the crystal may be unstable against one.", "The crystal's relaxation began in space group C2/c with 10 atoms in the primitive cell, and ended within 0.03 Å of the higher symmetry of space group Cmmm.", "The CuGa₂ in the mixture lies 21 meV per atom below a measured form, which is in space group P4/mmm (COD 1524302).", "No other structure of this formula was found to lie lower.", "No moments survive from a start with parallel spins."]}, "run_times": {"relaxation_and_ground_state": ["The learned potential PET-MAD, first guess at the structure, which DFT may not use (10 atoms): 10 s on 4 vCPUs (AMD EPYC).", "r²SCAN single point, 7 runs: from 8 s (5 atoms, 120 k-points, spin-polarised) to 27 s (10 atoms, 60 k-points, spin-polarised) on 4 vCPUs, summing to 1.7 min.", "r²SCAN single point (10 atoms, 200 k-points, spin-polarised, light settings): 9 s on 16 vCPUs (AMD EPYC).", "r²SCAN relaxation, 4 runs: from 10 s (5 atoms, 1,080 k-points, 6 steps) to 50 s (10 atoms, 245 k-points, 10 steps) on 16 vCPUs (AMD EPYC), summing to 88 s.", "r²SCAN relaxation (5 atoms, 440 k-points, 6 steps): 19 s on 4 vCPUs (AMD EPYC).", "r²SCAN single point with band energies (5 atoms, 512 k-points, bands at 384 k-points): 41 s on 4 vCPUs (AMD EPYC).", "Together these used 37 vCPU-minutes."]}}